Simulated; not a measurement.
{"material": "amorphous Ge₁₀Sb₈Te₈₂", "family": "infrared chalcogenide glasses", "design": {"base": "Te", "second": "Ge", "second_percent": 10, "third": "Sb", "third_percent": 8, "fourth": null, "fourth_percent": 0}, "nominal_atomic_percent": {"Ge": 10.0, "Sb": 8.0, "Te": 82.0}, "method": "One cell of this glass, which learned potentials quenched from the melt and DFT then relaxed. One cell's values scatter about the glass's. The melts were cooled under a load, which was chosen to bring six trial glasses near their measured densities. So fast a quench leaves more disorder than a real glass has, and the composition may really crystallise or unmix. VASP then calculated the cells in r²SCAN+rVV10 at one k-point, without spin. A learned potential proposes how the ions follow a strain or a field, and directions in which it slides are pinned. That can leave one cell's modulus a fifth too high. The moduli are Voigt's averages, an upper bound. Neighbours are counted within 0.4 Å of the sum of their covalent radii but not across four-membered rings, and their means are over the atoms. The mean bond length averages each kind of bond's median. The formation energy is from the elements' crystals and molecules, with no correction. The electrons' responses are plain r²SCAN's. The spectrum is of independent electrons on a finer mesh, with the empty bands raised by HSE06's shift. Tauc's line is fitted where α is 100,000 to 400,000 per cm. The index is at 1550 nm, from that spectrum alone. The index leaves out the defects' absorption, below the Tauc gap or under 0.25 eV in r²SCAN. A nearly gapless cell's index can be a fifth from the others'.", "check_against_measurements": {"summary": "Against measurements on chalcogenide films and glasses, this method's mean error, and its root-mean-square error in a change, were: density 3% low and 4% (32 cases, and 1 with no value); Young's modulus 14% low and 20% (32 cases); index 7% high and 11% (18 cases); dielectric constant κ 4% high and 24% (8 cases, and 2 with no value); Tauc gap 22% low and 29% (27 cases). Over amorphous materials of all sorts, they were 1% high and 2% for 50 bond lengths, and 1% high and 13% for 53 coordination numbers. Between like materials the Tauc gap did no better than predicting no change. There were too few cases to judge dielectric constant κ. No formation energy or thermal conductivity was compared.", "properties": {"density": {"bar": "met", "least_change_taken_as_resolved": "10%"}, "Young's modulus": {"bar": "missed, with an error in a change of 20%, against a bar of 13% and 44% for predicting no change", "least_change_taken_as_resolved": "22%"}, "refractive index": {"bar": "missed, with an error in a change of 11%, against a bar of 3.5% and 22% for predicting no change", "least_change_taken_as_resolved": "13%"}, "mean bond length": {"bar": "missed, with an error in a change of 2.7% among films, against a bar of 2% and 22% for predicting no change", "least_change_taken_as_resolved": "4%"}, "mean coordination number": {"bar": "missed, with an error in a change of 13% (15% among films), against a bar of 10% and 69% for predicting no change", "least_change_taken_as_resolved": "17%"}}, "failed": {"Tauc gap, between like materials": "an error in a change of 29%, against a bar of 9% and 24% for predicting no change"}}, "atoms_in_the_cell": {"Ge": 10, "Sb": 8, "Te": 82}, "density_g_per_cm3": 5.716, "youngs_modulus_gpa": 19.998, "mean_coordination": 2.46, "mean_bond_length_angstrom": 2.801, "formation_energy_ev_per_atom": 0.079, "bulk_modulus_gpa": 17.696, "shear_modulus_gpa": 7.623, "failures": [], "structure_from_the_learned_potential": {"cubic_cell_side_angstrom": 15.117, "positions_angstrom": {"Ge": [[14.392, 1.492, 7.296], [12.331, 4.046, 5.635], [5.633, 5.953, 9.773], [7.756, 11.505, 6.184], [2.449, 12.827, 10.814], [4.835, 12.368, 8.091], [8.482, 9.582, 3.068], [9.917, 5.542, 2.65], [4.754, 1.735, 4.724], [13.487, 3.352, 14.247]], "Sb": [[1.11, 4.651, 6.768], [13.864, 6.294, 3.038], [0.149, 10.975, 14.182], [10.068, 14.484, 14.086], [2.621, 0.316, 13.693], [3.297, 8.714, 9.449], [6.053, 4.521, 2.254], [3.967, 5.537, 13.258]], "Te": [[7.997, 13.799, 4.992], [11.422, 9.823, 8.416], [14.304, 3.525, 4.005], [8.299, 3.823, 5.851], [4.75, 11.197, 10.442], [9.378, 1.733, 1.168], [3.78, 4.09, 10.247], [5.761, 10.163, 14.632], [0.076, 14.662, 12.516], [8.365, 11.844, 8.735], [5.307, 7.558, 11.801], [9.898, 7.118, 13.138], [11.737, 12.983, 5.504], [12.524, 9.537, 3.492], [8.538, 0.558, 10.738], [13.039, 14.91, 14.795], [14.694, 8.413, 10.495], [2.927, 3.093, 3.418], [10.153, 8.078, 1.697], [5.829, 1.835, 14.163], [1.572, 0.889, 2.099], [1.104, 3.637, 14.779], [7.67, 11.185, 12.963], [7.075, 1.987, 3.559], [5.988, 8.851, 3.381], [11.511, 13.612, 8.221], [7.047, 7.575, 15.107], [1.687, 10.188, 7.295], [4.446, 6.86, 0.724], [3.214, 12.689, 14.137], [13.459, 0.769, 4.963], [12.197, 5.49, 0.973], [11.871, 12.04, 2.247], [11.546, 9.388, 12.472], [3.677, 0.123, 11.092], [1.562, 14.574, 4.471], [11.759, 1.655, 10.941], [2.297, 13.083, 8.043], [5.432, 7.679, 7.847], [1.722, 5.856, 9.298], [5.25, 10.76, 6.018], [1.837, 1.97, 7.505], [1.357, 9.302, 1.092], [13.579, 5.312, 12.234], [13.388, 8.934, 14.61], [6.273, 14.56, 1.245], [5.464, 14.922, 8.236], [14.016, 14.563, 8.867], [9.892, 11.061, 14.684], [9.404, 9.668, 5.471], [9.231, 5.879, 7.55], [8.193, 4.745, 0.405], [11.45, 0.16, 2.107], [10.165, 13.416, 11.406], [10.577, 2.157, 5.352], [13.263, 3.781, 8.076], [10.926, 5.262, 11.428], [12.88, 7.538, 8.436], [14.387, 2.279, 11.77], [1.347, 11.322, 2.997], [7.176, 6.333, 4.241], [1.412, 6.74, 13.316], [4.93, 2.92, 7.051], [11.518, 6.432, 5.129], [10.379, 2.148, 13.401], [13.116, 12.006, 11.933], [8.899, 9.179, 9.471], [1.357, 5.584, 1.776], [14.639, 11.059, 9.775], [4.346, 14.249, 4.737], [3.984, 12.906, 1.694], [7.994, 4.844, 9.838], [1.951, 9.352, 12.445], [0.332, 7.816, 6.044], [6.882, 14.355, 13.593], [13.657, 10.977, 5.727], [6.313, 2.877, 11.619], [8.193, 14.989, 7.875], [8.679, 12.0, 2.052], [2.354, 7.51, 4.136], [14.637, 12.963, 1.529], [3.733, 5.252, 5.545]]}}, "structure_relaxed_by_dft": {"cubic_cell_side_angstrom": 15.232, "positions_angstrom": {"Ge": [[14.59, 1.434, 7.309], [12.435, 3.883, 5.517], [5.698, 5.934, 9.791], [7.838, 11.492, 6.412], [2.516, 13.161, 10.665], [4.812, 12.436, 7.992], [8.599, 9.692, 3.215], [10.091, 5.767, 2.715], [4.979, 1.675, 4.58], [13.461, 3.56, 14.307]], "Sb": [[1.216, 4.584, 6.843], [14.071, 6.357, 2.94], [0.091, 11.039, 14.165], [10.031, 14.845, 14.672], [2.543, 0.305, 13.504], [3.356, 8.79, 9.459], [6.163, 4.309, 2.102], [3.967, 5.629, 13.307]], "Te": [[8.245, 13.841, 5.344], [11.385, 9.74, 8.698], [14.424, 3.651, 3.856], [8.422, 3.515, 5.661], [4.683, 11.274, 10.361], [10.768, 2.082, 1.684], [3.827, 4.088, 10.103], [5.685, 10.124, 14.693], [0.268, 14.972, 11.886], [8.309, 11.6, 9.022], [5.37, 7.591, 11.814], [9.493, 7.673, 12.755], [11.387, 13.008, 5.772], [12.646, 9.895, 3.824], [8.577, 0.841, 11.008], [12.932, 14.41, 14.874], [14.812, 8.477, 10.552], [3.09, 3.084, 3.344], [10.283, 8.299, 1.773], [5.41, 2.219, 14.766], [1.83, 0.87, 1.975], [0.954, 3.91, 14.784], [7.491, 11.776, 13.266], [7.301, 1.823, 3.284], [6.209, 8.69, 3.457], [11.428, 13.871, 8.419], [7.202, 7.819, 0.028], [1.561, 10.088, 7.289], [4.607, 6.81, 0.649], [3.107, 12.768, 13.961], [13.702, 0.591, 5.014], [12.364, 5.671, 0.823], [12.185, 12.135, 2.183], [11.55, 9.987, 12.439], [4.179, 0.035, 11.19], [1.655, 14.782, 4.368], [11.642, 1.825, 11.127], [2.292, 13.089, 7.892], [5.581, 7.742, 7.893], [1.736, 5.759, 9.453], [5.348, 10.754, 5.966], [1.945, 1.925, 7.519], [1.068, 8.944, 0.805], [13.354, 5.533, 12.317], [13.389, 9.073, 14.532], [5.578, 14.578, 1.675], [5.536, 14.999, 8.175], [14.058, 14.653, 8.915], [9.728, 11.338, 14.896], [9.533, 9.646, 5.644], [9.318, 5.392, 7.675], [8.476, 4.807, 0.415], [13.378, 1.379, 1.366], [9.817, 13.77, 11.975], [10.843, 1.846, 5.247], [13.319, 3.653, 7.995], [10.662, 5.427, 11.708], [12.933, 7.496, 8.465], [14.359, 2.437, 11.815], [1.023, 10.632, 3.033], [7.336, 6.053, 4.238], [1.338, 6.793, 13.34], [5.159, 2.827, 6.913], [11.429, 6.253, 5.102], [10.614, 2.29, 13.811], [13.294, 12.206, 11.889], [8.749, 8.85, 9.202], [1.462, 5.598, 1.87], [14.74, 11.097, 9.678], [4.469, 14.325, 4.604], [3.595, 12.549, 1.441], [7.869, 4.448, 9.865], [1.855, 9.438, 12.327], [0.117, 7.767, 6.189], [6.682, 14.947, 14.261], [13.521, 11.185, 6.145], [6.947, 3.984, 13.334], [8.324, 15.057, 8.191], [8.635, 12.1, 2.229], [2.295, 7.476, 4.297], [14.93, 12.7, 1.703], [3.823, 5.233, 5.697]]}}, "run_times": ["melt and quench on a learned NEP in LAMMPS, and an anneal on PET-MAD-S 1.6, 6 runs (100 atoms): 1,245 to 1,275 s each on 4 vCPUs (AMD EPYC).", "r²SCAN+rVV10 relaxation in VASP, 6 runs (100 atoms): 1,326 to 2,856 s each on 16 vCPUs (AMD EPYC, Intel Xeon).", "r²SCAN response to a field in VASP, with no result, 2 runs: 110 to 136 s each on 16 vCPUs (AMD EPYC).", "r²SCAN+rVV10 elastic constants in VASP, 6 runs (100 atoms): 870 to 1,764 s each on 16 vCPUs (AMD EPYC, Intel Xeon).", "HSE06 levels in VASP, 4 runs (100 atoms): 185 to 264 s each on 16 vCPUs (AMD EPYC, Intel Xeon).", "r²SCAN optical spectrum in VASP, 4 runs (100 atoms): 463 to 821 s each on 16 vCPUs (AMD EPYC, Intel Xeon).", "r²SCAN response to a field in VASP, 2 runs (100 atoms): 4,736 to 5,676 s each on 16 vCPUs (AMD EPYC, Intel Xeon).", "r²SCAN+rVV10 force constants in VASP (100 atoms): 657 s on 16 vCPUs (AMD EPYC)."]}